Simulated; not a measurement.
{"formula": "LaMg8Pd4", "space_group": "I4/mmm", "property": "orbital make-up of the electronic states", "method": {"name": "r²SCAN, with Löwdin's projections of the states", "program": "our DFT code", "known_error": "In our tests on 61 crystals, our DFT code and VASP agreed within 0.05 eV on a centre and 1 point on a share nine times in ten, but another choice of orbitals often changes a share by 10 to 60% of itself, and typically moves a centre by 0.1 eV, or by 0.3 for an early metal's d and 0.7 for a metal's p."}, "notes": ["Our DFT code projects the states on free atoms' orbitals, made orthogonal by Löwdin's method, and our own script averages over energy, so counts and shares are approximate.", "A shell's centre is the mean energy of the middle 80% of its filled states, over all its element's atoms, and its marks are the means around their 10% and 90% points. Its count includes its share of the bonds, so a formally empty shell has one too.", "Energies are from the Fermi level, and states are counted down to −12 eV, or −17 for La 5d. A shell may have gaps between its marks, so its centre is a mean and needn't be a level. Weight in a distant band can pull a mark far out, and the centre too.", "Densities of states are of both spins, and are converged to about 5%, except beside narrow peaks and in dips. Those at the Fermi level are averaged over about 0.1 eV, so beside a steep edge they take in its tail.", "The d shell of La is wide enough to take in part of the neighbours' states, so its weight in the filled states and at the Fermi level can be too high.", "The f shell of La is empty in the free atom, so its count is mixed in from other states, and its weight in the filled states and at the Fermi level depends much on the projection."], "caution": "Some of these results are doubtful; see the notes after them.", "structure": {"cell": {"a": 9.472, "c": 5.635}, "sites": [["La", "2a", 0, 0, 0], ["Mg", "8i", 0.3393, 0, 0], ["Mg", "8j", 0.2787, 0.5, 0], ["Pd", "8f", 0.25, 0.25, 0.25]], "relaxed_in": "r²SCAN", "starting_structure": "a calculated one from the Alexandria database"}, "values": {"filled_shells": {"La 5d": {"electrons_per_atom": 2.9, "centre_eV": -1.62, "lower_mark_eV": -4.2, "upper_mark_eV": -0.1}, "La 4f": {"electrons_per_atom": 0.1, "centre_eV": -1.77, "lower_mark_eV": -3.6, "upper_mark_eV": -0.2}, "Pd 4d": {"electrons_per_atom": 9.6, "centre_eV": -3.09, "lower_mark_eV": -4.1, "upper_mark_eV": -1.9}}, "states_at_the_fermi_level_per_eV_per_atom": 0.49, "mean_states_per_eV_per_atom_in_ranges_from_the_fermi_level": {"−1.5 to 0 eV": 0.43, "−0.3 to 0 eV": 0.5, "0 to 0.3 eV": 0.51, "0 to 1.5 eV": 0.46}, "shares_at_the_fermi_level_percent": {"La 5d": 30, "Pd 4d": 10, "La 4f": 1, "the rest": 59}, "states_at_the_fermi_level_per_eV_per_atom_of_its_element": {"La 5d": 1.94, "La 4f": 0.073, "Pd 4d": 0.16}}, "ground_state": {"method": "r²SCAN", "program": "our DFT code", "energy_above_hull_meV_per_atom": 51, "magnetic_order": "none"}, "notes_on_the_results": {"notes": ["Within 1.5 eV of the Fermi level the density of states, per eV and atom and averaged over about 0.1 eV, is highest (0.54) at +0.25 eV. Within 1.5 eV of the Fermi level it is lowest (0.37) at −1.30 eV.", "The rest of the states lies in shells that aren't named, such as most elements' outer s, or in no orbital, as between the atoms. At the Fermi level it is so large that the named shells are a poor description. Most metals' empty p shells aren't projected on, so their neighbours' counts and shares take in part of that weight."]}, "run_times": {"this_property": ["Our DFT code, r²SCAN single point with density of states (13 atoms, 8×8×8 k-mesh, 14×14×14 k-mesh for the density of states): 37 s on 16 vCPUs (AMD EPYC)."]}}